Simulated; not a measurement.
{"material": "amorphous SiO₂/largely crystalline HfO₂ with an oxide layer of 75% La and 25% Sn", "family": "dipole layers between amorphous silica and largely crystalline hafnia", "design": {"dopant": "Sn", "codopant": "La", "share": 75}, "added_cations_1e14_per_cm2": {"La": 5.44, "Sn": 1.81}, "method": "Learned potentials made this structure. NEP89 quenched the two films, and PET-MAD relaxed them, and then, with every mass set to 25 u, melted the middle of the stack at 5000 K, held it at 3200 K for 4.5 ps, cooled it to 1400 K in 9 ps and then to 100 K, and relaxed it. r²SCAN at 500 eV (PAW, Γ point, dipole correction) then relaxed it for up to 12 steps, towards 0.12 eV/Å. Atoms tagged 0 stayed where the potentials put them, and those tagged 2 moved as one body. The undoped stacks' and crystalline oxides' values were calculated beforehand in the DFT code, with the same PAW files. A threshold shift is the vacuum step of a blank, which is the same stack with a layer of HfO₂, less this stack's.", "check_against_measurements": "This method missed its check: for six elements, differences between mean shifts were 0.32 V off, where 0.25 was allowed and predicting no change gives 0.44. That supports a large change's direction, and not its size. The other quantities are unchecked. No measured shift was compared for Sn.", "limits": "There is no silicon channel, gate metal or fixed charge, and the layer was put at the interface by hand. The potentials have no explicit long-range electrostatics. PET-MAD's energies favour large dipoles more than r²SCAN's do, so it probably exaggerates differences between layers. The slab's free faces can set its gap. The melt's height is fixed by an assumed volume for each oxide, which the added thickness mostly repeats.", "note": "This is one small glass. Its step scatters from glass to glass by 0.6 to 1.2 V, depending on the layer, so only the mean of many is a prediction. A state's shares are as the DFT code divides it among the atoms, and another division would give other shares.", "zero_of_the_shifts": "The blank only adds HfO₂ to HfO₂, which should shift nothing, yet its vacuum step lies 0.26 ± 0.05 V from that of the stack with no layer, for an unknown cause. So the zero of these shifts is unsure by about that much, and those from the blank were mostly more negative than the measured ones.", "threshold_shift_of_all_cells_V": {"mean": -0.511, "standard_error": 0.065, "cells": 123, "mean_from_the_stack_with_no_layer": -0.237}, "r2SCAN": {"vacuum_step_hafnia_less_silica_eV": -1.067, "slab_gap_eV": 3.677, "highest_filled_state_shares": {"O": 0.9, "Si": 0.0, "Hf": 0.01, "Sn": 0.0, "La": 0.08}, "lowest_empty_state_shares": {"O": 0.53, "Si": 0.02, "Hf": 0.06, "Sn": 0.32, "La": 0.07}, "threshold_shift_V": -0.078, "largest_force_left_eV_per_angstrom": 0.109, "dopants": {"La": {"effective_coordination_number": 5.14, "oxygen_bond_angstrom": 2.43, "share_of_its_oxygens_on_Si": 0.36, "share_of_its_oxygens_on_Hf": 0.56}, "Sn": {"effective_coordination_number": 5.39, "oxygen_bond_angstrom": 2.044, "share_of_its_oxygens_on_Si": 0.36, "share_of_its_oxygens_on_Hf": 0.55}}, "Si_O_Si_bridges": 42, "oxygens_on_one_Si": 12, "O_O_bonds": 0}, "structure_from_the_learned_potentials": {"cell_angstrom": [10.5, 10.5, 29.0], "elements": "O O O O O O O O O Si O O Si Si O Si Si Si O O O O O O O Si O O O O O Si O O O O O O O O O O Si Si Si O Si O O O Si O O O Si Si O O Si Si Si O Si O Si Si O O Si O Si Si O Hf O O Hf Hf Hf O O Hf Hf O O O O Hf O O O O Hf Hf Hf Hf Hf O O O O Hf Hf O O O Hf O Hf O O O Hf Hf O O Hf O O Hf O Hf O O O Hf Hf O O O O O O Hf O O O O O O O O O O Sn O O O O La La Sn O O La O La O O O La O O La O", "tags": "011011101101010001010010001001110010000111001101111111010001000001001111211122121221111211221111112221122222122211212222221212211111221222121111111111111111111111111", "positions_angstrom": [[2.528, 2.356, 7.642], [2.924, 7.934, 10.689], [7.907, 8.024, 9.531], [9.384, 2.866, 5.369], [2.629, 0.52, 11.405], [10.299, 4.328, 11.993], [2.403, 8.766, 15.312], [5.701, 1.542, 8.027], [3.901, 2.236, 9.962], [1.622, 7.487, 9.836], [9.777, 0.232, 5.639], [1.15, 6.077, 10.522], [1.121, 2.605, 8.416], [8.87, 0.022, 12.353], [4.651, 5.591, 5.099], [5.046, 5.304, 8.254], [5.757, 1.38, 6.414], [9.271, 8.984, 9.57], [10.267, 6.33, 7.455], [6.921, 2.739, 12.85], [6.161, 8.542, 7.757], [0.676, 4.146, 8.259], [9.972, 8.912, 16.636], [8.3, 8.687, 6.087], [2.06, 7.514, 8.24], [2.782, 2.344, 6.023], [4.146, 9.144, 12.676], [6.246, 7.569, 5.314], [6.214, 5.723, 7.222], [0.218, 8.297, 9.858], [9.152, 9.953, 10.856], [10.174, 5.633, 11.056], [2.756, 3.814, 5.335], [6.211, 10.37, 5.94], [6.42, 1.858, 10.466], [10.495, 1.789, 7.574], [9.468, 9.701, 8.093], [2.093, 6.323, 5.93], [4.251, 1.66, 5.801], [5.511, 8.596, 10.542], [1.295, 2.232, 9.965], [2.684, 3.084, 12.193], [6.706, 8.83, 6.26], [8.045, 3.649, 5.955], [4.341, 7.948, 11.528], [4.89, 1.186, 12.553], [3.29, 5.213, 5.918], [9.37, 9.773, 13.712], [9.441, 1.531, 12.446], [5.286, 6.554, 9.283], [3.629, 0.174, 12.617], [5.529, 3.993, 9.084], [4.713, 6.691, 12.48], [9.552, 6.882, 14.612], [1.117, 7.121, 6.969], [6.392, 1.437, 12.031], [1.428, 1.684, 5.374], [7.371, 4.934, 5.127], [9.78, 4.975, 8.221], [2.608, 2.099, 10.927], [6.162, 5.963, 5.616], [6.855, 2.518, 5.979], [9.676, 9.382, 6.522], [8.59, 4.231, 7.395], [10.389, 1.69, 5.943], [6.269, 7.916, 9.259], [3.717, 4.89, 7.448], [0.492, 8.458, 6.277], [2.364, 10.383, 15.397], [9.278, 5.276, 9.727], [5.368, 2.404, 9.354], [8.522, 6.575, 13.343], [3.525, 9.183, 23.901], [3.437, 4.354, 18.647], [0.014, 0.339, 20.206], [5.578, 5.574, 15.246], [1.776, 2.782, 23.471], [1.777, 8.031, 23.468], [0.057, 4.232, 18.658], [7.028, 6.742, 23.837], [3.626, 0.367, 20.136], [3.526, 5.367, 22.37], [5.277, 8.03, 23.469], [9.06, 5.613, 18.131], [9.223, 2.853, 17.911], [7.388, 10.234, 15.906], [6.995, 0.449, 20.267], [0.03, 0.117, 22.37], [1.717, 5.672, 18.201], [3.427, 5.632, 20.237], [0.024, 3.933, 23.894], [5.275, 9.497, 22.081], [1.778, 1.771, 19.806], [5.408, 1.792, 19.761], [5.332, 7.029, 19.654], [0.136, 9.624, 18.444], [8.923, 3.366, 13.032], [7.187, 7.829, 16.513], [0.027, 6.743, 23.837], [3.528, 1.493, 23.843], [1.777, 4.246, 22.079], [6.94, 9.443, 17.82], [3.508, 9.654, 18.506], [8.779, 9.501, 22.077], [1.779, 1.52, 21.889], [8.78, 6.772, 21.883], [8.776, 2.78, 23.463], [0.027, 9.184, 23.895], [8.711, 1.654, 19.723], [7.024, 3.931, 23.89], [5.273, 1.518, 21.883], [7.028, 1.491, 23.834], [8.726, 6.745, 19.78], [1.791, 7.026, 19.751], [5.276, 6.769, 21.885], [7.265, 8.104, 19.357], [5.275, 2.781, 23.464], [8.776, 4.25, 22.076], [8.782, 1.521, 21.881], [0.026, 5.366, 22.369], [1.779, 6.768, 21.885], [7.027, 0.115, 22.368], [1.873, 8.378, 18.117], [3.527, 3.934, 23.896], [4.847, 3.025, 17.918], [7.026, 5.366, 22.368], [3.527, 0.116, 22.374], [0.066, 5.58, 20.26], [3.556, 2.917, 20.076], [5.53, 0.525, 18.067], [5.096, 8.466, 17.988], [2.136, 5.209, 15.04], [1.779, 9.495, 22.077], [8.778, 8.033, 23.465], [0.002, 2.865, 20.117], [3.526, 6.742, 23.84], [0.027, 1.492, 23.84], [5.274, 4.248, 22.074], [10.37, 8.061, 19.669], [7.027, 9.182, 23.894], [6.99, 5.715, 20.215], [1.756, 0.366, 18.362], [7.376, 7.717, 13.682], [7.066, 2.901, 19.508], [8.54, 8.633, 15.196], [8.75, 0.143, 18.267], [5.024, 5.675, 18.233], [4.147, 2.85, 15.007], [7.827, 5.118, 13.327], [1.813, 3.1, 14.391], [1.142, 6.926, 15.971], [5.084, 1.746, 16.348], [2.854, 0.531, 13.975], [6.915, 2.507, 16.105], [9.145, 1.361, 16.019], [7.233, 0.128, 12.406], [6.975, 4.428, 17.486], [1.769, 3.155, 18.21], [1.079, 0.814, 15.713], [9.818, 3.208, 14.742], [5.26, 7.646, 14.942], [3.677, 0.189, 16.422], [3.558, 8.139, 19.961], [5.176, 4.386, 13.451], [9.371, 6.753, 11.948]]}, "structure_after_r2SCAN": {"cell_angstrom": [10.5, 10.5, 29.0], "elements": "O O O O O O O O O Si O O Si Si O Si Si Si O O O O O O O Si O O O O O Si O O O O O O O O O O Si Si Si O Si O O O Si O O O Si Si O O Si Si Si O Si O Si Si O O Si O Si Si O Hf O O Hf Hf Hf O O Hf Hf O O O O Hf O O O O Hf Hf Hf Hf Hf O O O O Hf Hf O O O Hf O Hf O O O Hf Hf O O Hf O O Hf O Hf O O O Hf Hf O O O O O O Hf O O O O O O O O O O Sn O O O O La La Sn O O La O La O O O La O O La O", "tags": "011011101101010001010010001001110010000111001101111111010001000001001111211122121221111211221111112221122222122211212222221212211111221222121111111111111111111111111", "positions_angstrom": [[2.528, 2.356, 7.642], [2.861, 8.024, 10.658], [7.876, 8.049, 9.55], [9.384, 2.866, 5.369], [2.697, 0.538, 11.194], [10.276, 4.406, 12.0], [2.072, 8.907, 15.058], [5.701, 1.542, 8.027], [3.881, 2.372, 9.873], [1.588, 7.522, 9.818], [9.777, 0.232, 5.639], [1.142, 6.106, 10.502], [1.121, 2.605, 8.416], [8.798, 0.097, 12.269], [4.651, 5.591, 5.099], [5.046, 5.304, 8.254], [5.757, 1.38, 6.414], [9.241, 9.004, 9.561], [10.267, 6.33, 7.455], [6.781, 2.767, 12.815], [6.161, 8.542, 7.757], [0.676, 4.146, 8.259], [9.676, 9.02, 16.383], [8.3, 8.687, 6.087], [2.06, 7.514, 8.24], [2.782, 2.344, 6.023], [4.056, 9.18, 12.655], [6.246, 7.569, 5.314], [6.214, 5.723, 7.222], [0.181, 8.312, 9.847], [9.13, 10.047, 10.784], [10.158, 5.689, 11.028], [2.756, 3.814, 5.335], [6.211, 10.37, 5.94], [6.358, 1.851, 10.456], [10.495, 1.789, 7.574], [9.468, 9.701, 8.093], [2.093, 6.323, 5.93], [4.251, 1.66, 5.801], [5.453, 8.632, 10.516], [1.252, 2.244, 9.96], [2.685, 3.146, 12.079], [6.706, 8.83, 6.26], [8.045, 3.649, 5.955], [4.266, 8.006, 11.49], [4.812, 1.189, 12.58], [3.29, 5.213, 5.918], [9.269, 9.815, 13.608], [9.314, 1.626, 12.409], [5.274, 6.559, 9.283], [3.531, 0.203, 12.521], [5.6, 4.011, 9.058], [4.557, 6.71, 12.398], [9.232, 6.891, 14.459], [1.117, 7.121, 6.969], [6.297, 1.446, 12.02], [1.428, 1.684, 5.374], [7.371, 4.934, 5.127], [9.78, 4.975, 8.221], [2.616, 2.141, 10.836], [6.162, 5.963, 5.616], [6.855, 2.518, 5.979], [9.676, 9.382, 6.522], [8.59, 4.231, 7.395], [10.389, 1.69, 5.943], [6.243, 7.933, 9.264], [3.717, 4.89, 7.448], [0.492, 8.458, 6.277], [2.038, 10.517, 15.137], [9.262, 5.275, 9.717], [5.369, 2.433, 9.32], [8.3, 6.668, 13.106], [3.204, 9.377, 23.545], [3.116, 4.521, 18.29], [-0.311, 0.53, 19.863], [5.493, 5.535, 15.048], [1.455, 2.977, 23.114], [1.456, 8.226, 23.112], [-0.269, 4.386, 18.319], [6.707, 6.936, 23.481], [3.312, 0.557, 19.799], [3.204, 5.562, 22.014], [4.955, 8.225, 23.113], [8.743, 5.764, 17.794], [8.909, 2.984, 17.594], [7.055, 10.284, 15.609], [6.676, 0.62, 19.908], [-0.291, 0.312, 22.014], [1.391, 5.834, 17.867], [3.118, 5.808, 19.878], [-0.297, 4.127, 23.538], [4.954, 9.692, 21.725], [1.464, 1.949, 19.457], [5.088, 1.984, 19.428], [5.012, 7.184, 19.296], [-0.178, 9.78, 18.15], [8.732, 3.496, 12.87], [6.936, 7.891, 16.313], [-0.294, 6.938, 23.481], [3.207, 1.687, 23.487], [1.456, 4.441, 21.723], [6.626, 9.622, 17.549], [3.19, 9.813, 18.191], [8.458, 9.696, 21.721], [1.458, 1.714, 21.533], [8.459, 6.967, 21.527], [8.455, 2.975, 23.107], [-0.294, 9.379, 23.539], [8.39, 1.841, 19.375], [6.702, 4.126, 23.534], [4.952, 1.713, 21.527], [6.706, 1.686, 23.478], [8.402, 6.911, 19.426], [1.476, 7.188, 19.415], [4.955, 6.964, 21.529], [6.929, 8.274, 19.056], [4.954, 2.976, 23.108], [8.455, 4.444, 21.72], [8.461, 1.716, 21.525], [-0.295, 5.561, 22.012], [1.458, 6.963, 21.529], [6.706, 0.309, 22.012], [1.556, 8.538, 17.82], [3.205, 4.128, 23.54], [4.525, 3.174, 17.598], [6.704, 5.561, 22.012], [3.205, 0.31, 22.018], [-0.256, 5.751, 19.91], [3.224, 3.111, 19.739], [5.209, 0.68, 17.763], [4.776, 8.621, 17.608], [1.913, 5.322, 14.848], [1.458, 9.69, 21.721], [8.457, 8.228, 23.109], [-0.312, 3.052, 19.791], [3.205, 6.936, 23.484], [-0.294, 1.686, 23.484], [4.953, 4.442, 21.718], [10.044, 8.224, 19.355], [6.706, 9.377, 23.538], [6.665, 5.885, 19.856], [1.443, 0.522, 18.042], [7.162, 7.815, 13.415], [6.745, 3.079, 19.188], [8.256, 8.692, 14.978], [8.434, 0.298, 17.941], [4.685, 5.854, 17.856], [3.823, 2.98, 14.765], [7.604, 5.222, 12.933], [1.516, 3.25, 14.152], [0.851, 7.063, 15.684], [4.766, 1.866, 16.063], [2.559, 0.627, 13.716], [6.602, 2.573, 15.831], [8.825, 1.449, 15.706], [7.163, 0.147, 12.335], [6.673, 4.587, 17.103], [1.446, 3.314, 17.859], [0.763, 0.964, 15.424], [9.501, 3.428, 14.614], [5.027, 7.626, 14.883], [3.349, 0.329, 16.149], [3.26, 8.311, 19.629], [4.949, 4.399, 13.211], [9.329, 6.848, 11.833]]}, "run_times": ["melt and quench of 2 cells with the learned potential PET-MAD, 64 runs (165 atoms): 2,073 to 5,273 s each on 4 vCPUs (AMD EPYC, Intel Xeon).", "r²SCAN relaxation, 128 runs (165 atoms): 131 to 2,076 s each on 16 vCPUs (AMD EPYC, Intel Xeon).", "HSE06 single point, 4 runs (165 atoms): 405 to 463 s each on 16 vCPUs (AMD EPYC)."]}